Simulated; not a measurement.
{"formula": "Sr2NF", "space_group": "Fd-3m", "property": "point defect", "of": {"defect": "N vacancy"}, "method": {"name": "DD-RSH-CAM supercell at one k-point, with the atoms held where r²SCAN left them after a search in PBEsol, and corrected for its size", "program": "VASP 6.6.1, with our DFT code for the band gap and the permittivities, and pydefect 0.10.1 for the correction", "known_error": "Seven anion vacancies' levels were 0.2 eV from measured ones on average."}, "notes": ["Charges from +3 to +1 were calculated, in a supercell of 64 atoms whose images lie 10.6 Å apart. There, at one mean-value k-point, away from Γ, VASP relaxed five defect structures with PBEsol, and then, with r²SCAN, the best at each charge that the defect held. A relaxation stops, often at its first step in the second functional, once it is predicted to gain under 4 meV more in the first or 8 meV in the second, and that gain is counted. One that runs out of steps may have up to 50 meV left. The size correction (after Kumagai and Oba) uses a static permittivity of 21.", "The remaining notes are on the crystal's structure and ground state.", "The gap in r²SCAN is typically 20 to 30% too narrow, by our tests."], "caution": "Some of these results are doubtful; see the notes after them.", "structure": {"origin_choice": 2, "cell": {"a": 10.644}, "sites": [["Sr", "32e", 0.2411, 0.2411, 0.2411], ["N", "16c", 0, 0, 0], ["F", "16d", 0.5, 0.5, 0.5]], "relaxed_in": "r²SCAN", "starting_structure": "a calculated one from the Open Quantum Materials Database"}, "values": {"host_band_gap_eV": 3.3, "stable_charges": null, "transition_levels": [{"charges": "+3/+2", "above_valence_band_eV": 0.43, "below_conduction_band_eV": 2.86}, {"charges": "+2/+1", "above_valence_band_eV": null, "below_conduction_band_eV": null}, {"charges": "+1/0", "above_valence_band_eV": null, "below_conduction_band_eV": null}]}, "ground_state": {"method": "r²SCAN", "program": "our DFT code", "energy_above_hull_meV_per_atom": 0, "magnetic_order": "none"}, "notes_on_the_results": {"notes": ["VASP then ran DD-RSH-CAM on three of the defect's structures and on the perfect cell, with the atoms held. Those are the states that were stable in r²SCAN or might become so, and the hybrid hasn't tested any other charge. The valence-band top is the perfect cell's highest level, moved by r²SCAN's step from its k-point to the true top, and the gap of 3.3 eV is DD-RSH-CAM's by our DFT code. DD-RSH-CAM's share of exact exchange falls from 100% at short range to 23% at long range, which is the inverse of the crystal's electronic permittivity, and is half way between at 0.4 Å.", "The study in r²SCAN has these doubts. A separate search, for the crystal's doping limits, found this defect lower, with a formation energy at the valence-band top of 5.85 eV at a charge of −2. So which charges are stable isn't settled, nor is any level or energy that this undercuts. With the Fermi level at the valence-band top, F on N's site and a distant vacancy of F together cost 1.0 eV less, so there this vacancy may turn into such a pair. The hybrid ran only on its structures, so a level beside a charge of +1, 0 and −2 isn't settled here either.", "As the Fermi level rises through the gap, the defect's charge seems to go from +3 to +2, then +1, then 0. (+3/+2) lies 0.43 eV above the valence-band top and 2.86 eV below the conduction-band bottom. (+2/+1) isn't settled, and came out 1.69 eV above the valence-band top and 1.61 eV below the conduction-band bottom. (+1/0) is shallow: no supercell had that charge, and a hydrogen-like model with a calculated band mass of 0.41 free-electron masses binds it by roughly 0.013 eV. No negative state was found to be stable in the gap.", "Counting from the valence-band top, the study from r²SCAN's energies, in HSE06's gap of 2.4 eV, has (+3/+2) at 0.10 eV; (+2/+1) at 1.31 eV; (+1/0) shallow, about 0.013 eV from the conduction-band bottom by a hydrogen-like model. That puts (+3/+2) 2.35 eV and (+2/+1) 1.14 eV below HSE06's conduction-band bottom. Not all of that study's levels are settled.", "At a charge of +3, its 6 nearest Sr (at first 2.57 Å away) move about 0.25 Å outwards. At a charge of +2, with one unpaired electron and 73% of the atoms' spin on six Sr and two N, its 6 nearest Sr (at first 2.57 Å away) move about 0.2 Å outwards. At a charge of +1, its 6 nearest Sr (at first 2.57 Å away) move about 0.15 Å outwards.", "No run was made at a charge of 0, so a deeper state there isn't ruled out. No run was made at a negative charge, since the search stops where PBEsol shows no level of the defect's own for more electrons, so such a state isn't ruled out. No search was made for a distortion that traps its electron on the host's atoms, and one so light is taken to stay free.", "In the study in r²SCAN, the last hole at a charge of +3 is bound hardly more deeply, if at all, than one that traps itself in the perfect crystal, which gains 0.45 eV with its self-interaction avoided. So it may belong or pass to the host, and that charge may not be stable. In our tests on seven alkali halides, DD-RSH-CAM's gap was within 0.45 eV of the measured one in five, and 0.8 and 1.3 eV too wide in the two fluorides. So this gap may be too wide, and levels may lie nearer one edge or both than is given.", "Another form of this crystal is 2 meV per atom lower, so this one may be unstable to a distortion that this supercell can't hold."]}, "run_times": {"this_property": ["Our DFT code, r²SCAN DFPT permittivity and Born charges with their ground state (16 atoms, 4×4×4 k-mesh, further k-points of its own for the field's response): 20 s on 16 vCPUs (AMD EPYC).", "Our DFT code, RPA@r²SCAN dielectric matrix at one q-point with its ground state (16 atoms, 1 k-point, 1,258 empty bands, 150 eV screening cutoff): 17 s on 16 vCPUs (AMD EPYC).", "Our DFT code, DD-RSH-CAM single point (16 atoms, 3×3×3 k-mesh): 19 s on 16 vCPUs (AMD EPYC).", "Our DFT code, DD-RSH-CAM's screened stand-in single point with band energies (16 atoms, 3×3×3 k-mesh, bands at 2 k-points): 32 s on 16 vCPUs (AMD EPYC).", "Our DFT code, r²SCAN single point (16 atoms, 3×3×3 k-mesh): 6 s on 4 vCPUs (AMD EPYC).", "Our DFT code, HSE06 single point with band energies (16 atoms, 3×3×3 k-mesh, bands at 2 k-points): 37 s on 16 vCPUs (AMD EPYC).", "Our DFT code, r²SCAN single point with band energies (16 atoms, 4×4×4 k-mesh, bands at 4 k-points): 9 s on 4 vCPUs (AMD EPYC).", "Our DFT code, r²SCAN DFPT Γ-point phonons, permittivity and Born charges with their ground state (16 atoms, 4×4×4 k-mesh, further k-points of its own for the field's response): 23 s on 16 vCPUs (AMD EPYC).", "pydefect, finite-size charge corrections, 11 runs: 2 to 3 s each on 4 vCPUs, summing to 26 s.", "Its runs, timed or not, include those on the perfect crystal, and the semilocal search for the defect's structures."]}}